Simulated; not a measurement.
{"formula": "Sr2PdPtBi4", "space_group": "Amm2", "property": "plasma frequency and Fermi velocity", "method": {"name": "r²SCAN+rVV10", "program": "The DFT code and BoltzTraP2 26.3.1", "known_error": "In our tests on 28 metals, its plasma frequencies missed the measured ones by 13% in the median and were mostly too high, most of all in the magnets Fe and FeSn, at 1.7 and 2.6 times the measured."}, "notes": ["BoltzTraP2 interpolated the bands from 1050 irreducible k-points. The sums over the Fermi surface are at 300 K, without spin–orbit coupling. The plasma frequency is Drude's, unscreened. All electrons are taken to have one mean free path λ, which isn't calculated. Correlations that make electrons heavier are left out."], "structure": {"cell": {"a": 5.174, "b": 4.777, "c": 18.937}, "sites": [["Sr", "2a", 0, 0, 0], ["Sr", "2b", 0.5, 0, 0.2144], ["Pd", "2a", 0, 0, 0.7911], ["Pt", "2b", 0.5, 0, 0.4237], ["Bi", "2a", 0, 0, 0.3628], ["Bi", "2a", 0, 0, 0.6496], ["Bi", "2b", 0.5, 0, 0.5656], ["Bi", "2b", 0.5, 0, 0.8518]], "relaxed_in": "r²SCAN+rVV10", "starting_structure": "a calculated one from the Open Quantum Materials Database"}, "values": {"plasma_frequency_eV": 3.86, "rms_fermi_velocity_1e5_m_per_s": 7.16, "resistivity_times_mean_free_path_1e-16_ohm_m2": 24.5, "lowest_plasma_frequency_eV": 2.35, "highest_plasma_frequency_eV": 4.83, "resistivity_times_mean_free_path_along_best_axis_1e-16_ohm_m2": 16.5, "resistivity_times_mean_free_path_along_worst_axis_1e-16_ohm_m2": 57.2}, "ground_state": {"method": "r²SCAN+rVV10", "program": "dft", "energy_above_hull_meV_per_atom": 57, "magnetic_order": "none"}, "notes_on_the_results": {"notes": ["The plasma frequency is 4.83 eV along a, 3.98 along b and 2.35 along c, with a root mean square of 3.86. On their own k-mesh, these sums have 0.32 states per eV and atom at the Fermi level.", "The resistivity times λ is 16.5 × 10⁻¹⁶ Ω m² along a, 22.6 along b and 57.2 along c, with a harmonic mean of 24.5."]}, "run_times": {"this_property": ["r²SCAN+rVV10 single point with band energies, 7 runs (8 atoms, 216 k-points): from 14 s (bands at 68 k-points) to 41 s (bands at 1,050 k-points) on 16 vCPUs (AMD EPYC), summing to 2.8 min.", "BoltzTraP2, band interpolation and Boltzmann transport, 4 runs (8 atoms, 5 bands): from 6 s (68 irreducible k-points) to 13 s (1,050 irreducible k-points) on 4 vCPUs (AMD EPYC), summing to 31 s.", "Together these used 47 vCPU-minutes."]}}